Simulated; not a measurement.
{"formula": "NaMnAsO4", "space_group": "Pnma", "property": "magnetic ground state among collinear orders", "method": {"name": "r²SCAN+U (U = 1.7 eV on Mn)", "program": "dft", "known_error": "On oxides and halides with a U in our tests, it told rightly whether a magnet has a net moment or is an antiferromagnet in 158 of 184, missed measured ordered moments by 0.3 μB on average, and gave an order to 10 of 11 that really have none. Its competing phases and elements may have used any of our builds. Put on one zero, their energies agreed within 0.13 meV per atom in nine of ten, but about one magnetic run in fifty ended in another state."}, "notes": ["The moments are spins alone, and a site's is that within a sphere whose radius is about 0.4 of its atom's shortest bond.", "In our tests on oxides of divalent Mn or Ni, the gap in r²SCAN with a U was mostly too narrow, by up to 1.8 eV."], "caution": "Some of these results are doubtful; see the notes after them.", "values": {"magnetic_order": "antiferromagnetic", "kind_of_order_is_decided_in_this_method": true, "net_moment_μB_per_formula_unit": 0.0, "site_moments_μB": {"Mn": [4.22, -4.22]}, "list_of_orders": [{"order": "the ground state's order (spins opposed in all of the Mn–Mn pairs at 4.16 Å, all at 5.72 Å and none at 5.98 Å)", "energy_meV_per_magnetic_atom": -13.2}, {"order": "spins opposed in all of the Mn–Mn pairs at 4.16 Å, none at 5.72 Å and all at 5.98 Å", "energy_meV_per_magnetic_atom": -10.9}, {"order": "spins opposed in half of the Mn–Mn pairs at 4.16 Å, half at 5.72 Å and all at 5.98 Å", "energy_meV_per_magnetic_atom": -8.1}, {"order": "spins opposed in half of the Mn–Mn pairs at 4.16 Å, half at 5.72 Å and half at 5.98 Å", "energy_meV_per_magnetic_atom": -8.1}, {"order": "parallel spins", "energy_meV_per_magnetic_atom": 0}]}, "structure": {"cell": {"a": 10.846, "b": 6.384, "c": 5.165}, "sites": [["Na", "4a", 0, 0, 0], ["Mn", "4c", 0.2189, 0.25, 0.4929], ["As", "4c", 0.3963, 0.25, 0.9417], ["O", "4c", 0.0429, 0.25, 0.6718], ["O", "4c", 0.3902, 0.25, 0.2662], ["O", "8d", 0.1763, 0.5439, 0.2963]], "relaxed_in": "r²SCAN+U (U = 1.7 eV on Mn)", "starting_structure": "a measured one from the Crystallography Open Database"}, "ground_state": {"method": "r²SCAN+U", "program": "dft", "energy_above_hull_meV_per_atom": 0}, "notes_on_the_results": {"notes": ["By their coarse meshes of k-points, the list's energies can be several meV off.", "Spins are opposed in all of the Mn–Mn pairs at 4.16 Å and in none at 5.16 Å. The spins form alternating (010) layers, 3.2 Å apart.", "This is the lowest state found from 13 collinear starts. The list's distances and energies, per Mn, are from rougher runs with fewer k-points, on the structure relaxed from parallel spins. With the full k-points, and relaxed only where that promised a gain, this state lies 13.2 meV per Mn below parallel spins. Relaxing this order promised next to no gain, so its structure is the one to which the parallel start relaxed. The list leaves out further states, from −8.0 up."]}}